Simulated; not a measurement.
{"formula": "Sr2GdCu2NbO8", "space_group": "I4/mcm", "property": "electronic permittivity and Born charges", "method": {"name": "HSE06 perturbation theory, with the ions held, on the structure from r²SCAN, in its magnetic order and averaged over that order's domains", "program": "dft", "known_error": "In our tests of HSE06 on 15 magnetic insulators, beside four in which it gave no value or didn't finish, the electronic permittivity was typically 6% from the measured one, and no crystal's mean error was much over 10%, except in two compounds of Eu, whose values were 20 and 51% too high."}, "notes": ["The indices and the reflectance, at normal incidence, hold well below the gap and above the vibrations, and the polarisability is by Clausius and Mossotti's relation. A single permittivity is a mean over directions, and the single index and the reflectance follow from the mean electronic permittivity. The principal indices are listed lowest first, and the birefringence is their spread.", "Tensors have x along a and y in the plane of a and b, and a Born tensor is that of the atom at its site's listed position, with a row for each direction of the field. An element's sites are numbered in the structure's order.", "The remaining notes are on the crystal's structure and ground state.", "r²SCAN can choose the wrong magnetic order, or give one to a crystal that really has none."], "caution": "Some of these results are doubtful; see the notes after them.", "values": {"electronic_permittivity": 4.78, "refractive_index": 2.19, "principal_refractive_indices": [2.079, 2.237, 2.237], "birefringence": 0.158, "reflectance_below_the_gap": 0.138, "electronic_polarisability_Å3_per_formula_unit": 23.1, "electronic_permittivity_tensor": [[5.0, 0, 0], [0, 5.0, 0], [0, 0, 4.32]], "born_charges_e": [{"site": "Sr", "mean": 2.62, "tensor": [[2.51, 0.1, 0], [0.1, 2.51, 0], [0, 0, 2.84]]}, {"site": "Gd", "mean": 3.96, "tensor": [[3.92, 0, 0], [0, 3.92, 0], [0, 0, 4.04]]}, {"site": "Cu", "mean": 2.04, "tensor": [[2.36, 0.01, 0], [-0.01, 2.36, 0], [0, 0, 1.41]]}, {"site": "Nb", "mean": 7.41, "tensor": [[7.89, -1.06, 0], [1.06, 7.89, 0], [0, 0, 6.45]]}, {"site": "O1", "mean": -2.66, "tensor": [[-1.92, 0.09, 0], [-0.09, -1.92, 0], [0, 0, -4.13]]}, {"site": "O2", "mean": -3.03, "tensor": [[-3.84, 2.08, 0], [2.08, -3.84, 0], [0, 0, -1.41]]}, {"site": "O3", "mean": -2.33, "tensor": [[-2.51, 0.3, -0.02], [0.3, -2.51, -0.02], [-0.02, -0.02, -1.98]]}]}, "structure": {"cell": {"a": 5.459, "c": 23.273}, "sites": [["Sr", "8g", 0, 0.5, 0.1], ["Gd", "4b", 0, 0.5, 0.25], ["Cu", "8f", 0, 0, 0.1803], ["Nb", "4c", 0, 0, 0], ["O", "8f", 0, 0, 0.0838], ["O", "8h", 0.183, 0.683, 0], ["O", "16l", 0.2454, 0.7454, 0.3138]], "relaxed_in": "r²SCAN", "starting_structure": "a calculated one from the Open Quantum Materials Database"}, "ground_state": {"method": "r²SCAN", "program": "dft", "energy_above_hull_meV_per_atom": 2, "magnetic_order": "antiferromagnetic", "kind_of_order_is_decided_in_this_method": false}, "notes_on_the_results": {"notes": ["Where the gap without exact exchange is narrow or closed, as it is here, HSE06's electronic permittivity can be far off.", "The structure's stability wasn't tested in HSE06. In r²SCAN a vibration at Γ is imaginary, at 82i cm⁻¹.", "The remaining notes are on the crystal's structure and ground state.", "The magnetic order is undecided, since the lowest states are too close to rank with confidence.", "Without a U, the gap in r²SCAN of a compound with moments on an open d shell can be several times too narrow."]}, "run_times": {"this_property": ["HSE06 single point (28 atoms, 25 k-points, spin-polarised): 1.9 min on 16 vCPUs (AMD EPYC).", "HSE06 DFPT permittivity and Born charges with their ground state (28 atoms, 25 k-points, further k-points of its own for the field's response, spin-polarised): 15 min on 32 vCPUs (AMD EPYC).", "Together these used 8.5 vCPU-hours."]}}